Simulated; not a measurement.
{"formula": "Ca2InRhO6", "space_group": "P2_1/c", "property": "refractive index and optical absorption", "method": {"name": "r²SCAN by independent particles, moved to HSE06's gap, without excitons, local fields, phonons or spin–orbit coupling", "program": "dft", "known_error": "We have no test on magnets, and in our tests on 54 other crystals with direct gaps over 1.2 eV, it missed the refractive index measured below the gap by 3% on average."}, "notes": ["Spin–orbit coupling, which is left out, may change the gap and this spectrum.", "The onsets share the error of HSE06's gap. In our one test on a magnet of a 4d or 5d metal HSE06's gap was about 2 eV wider than the measured one, and in 44 magnetic insulators of 3d metals it missed by 0.7 eV on average.", "The remaining notes are on the crystal's structure and ground state.", "r²SCAN can choose the wrong magnetic order, or give one to a crystal that really has none."], "caution": "Some of these results are doubtful; see the notes after them.", "structure": {"cell": {"a": 5.442, "b": 5.697, "c": 9.481, "beta": 124.3}, "sites": [["Ca", "4e", 0.2639, 0.0602, 0.7498], ["In", "2a", 0, 0, 0], ["Rh", "2d", 0.5, 0, 0.5], ["O", "4e", 0.1531, 0.045, 0.2602], ["O", "4e", 0.2625, 0.6842, 0.0491], ["O", "4e", 0.3771, 0.2102, 0.0616]], "relaxed_in": "r²SCAN", "starting_structure": "a calculated one from the Alexandria database"}, "values": {"refractive_index_at_long_wavelengths": 2.69, "electronic_permittivity": 7.26, "refractive_index_at_589_nm": 2.74, "refractive_index_at_589_nm_by_polarisation": {"at 42° from c": 2.42, "at 38° from b": 2.75, "at 37° from a": 3.02}, "birefringence_at_long_wavelengths": 0.233, "birefringence_at_589_nm": 0.604, "abbe_number": null, "onset_of_direct_absorption_at_1_per_μm_eV": 1.41, "onset_above_band_gap_eV": 0.03, "onset_of_direct_absorption_at_10_per_μm_eV": 1.51, "direct_absorption_at_589_nm_per_μm": 14, "efficiency_of_an_ideal_solar_cell_0.5_μm_thick_by_direct_absorption_percent": 32.2}, "ground_state": {"method": "r²SCAN", "program": "dft", "energy_above_hull_meV_per_atom": 45, "magnetic_order": "antiferromagnetic"}, "notes_on_the_results": {"notes": ["Every transition is moved up by 1.24 eV, which makes the least direct gap 1.41 eV, as in HSE06. The band gap in HSE06 is 1.38 eV, and without phonons nothing is absorbed between the two.", "The transition across r²SCAN's least direct gap is forbidden or nearly so: its Kane energy 2|p|²/m is under 0.01 eV. No transition at that point up to 3.0 eV higher has a mean Kane energy of 1 eV.", "The polarisations' onsets lie close together: their spread, from where one reaches 1 per μm to where all do, is 0.06 eV.", "Up to 8 eV, the mean ε₂, smoothed by 0.1 eV, has peaks of 6.0 at 1.6 eV, 5.3 at 2.4 eV, 6.3 at 3.0 eV and 5.8 at 5.6 eV.", "Light of 589 nm lies above the direct gap, so the index there is the real part of a complex one, which we haven't tested and which can change fast with the wavelength. The mean index doesn't rise from 656 nm to 486, where it is 2.58 and 2.21, so it has no Abbe number.", "Sunlight (AM1.5G) offers 33.5 mA/cm² above the band gap of 1.38 eV, of which a film 500 nm thick on a mirror, with no reflection at its front, absorbs 32.1. With only the radiative loss of a perfect absorber with that gap, a film's efficiency would be 32.2%. That is as uncertain as the absorption near the edge.", "The shift exceeds the gap that it corrects, so the strength of the absorption near the edge is uncertain. Where that absorption is strong, the index is uncertain too, even at long wavelengths. In a magnet one shift for all transitions is crude, and those within an ion's own shell, which colour many such crystals, are missing. Its magnetic order, with its orbitals, has less symmetry than the given structure, and so adds to any difference between polarisations. Domains, or warmth, would average that part out.", "HSE06 can hold up moments and open a false gap in a compound of a 4d or 5d metal that is really a metal, as many ruthenates and molybdates are.", "The remaining notes are on the crystal's structure and ground state.", "Without a U, the gap in r²SCAN of a compound with moments on an open d shell can be several times too narrow.", "The ground state leaves out spin–orbit coupling, which is strong on Rh, and can change or remove the moments, and with them the order and any gap."]}, "run_times": {"this_property": ["HSE06 single point with band energies (40 atoms, 16 k-points, bands at 2 k-points, spin-polarised): 66 s on 32 vCPUs (AMD EPYC).", "r²SCAN single point with independent-particle optics (40 atoms, 200 k-points, 100-point k-mesh for the optics, 341 bands, k·p interpolation between the k-points, spin-polarised): 5.6 min on 16 vCPUs (AMD EPYC).", "r²SCAN single point with independent-particle optics (40 atoms, 200 k-points, 1 k-point for the optics, 106 empty bands, spin-polarised): 5.2 min on 16 vCPUs (AMD EPYC).", "Together these used 3.5 vCPU-hours."]}}